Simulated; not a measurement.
{"formula": "Ag3Al5", "space_group": "Amm2", "property": "plasma frequency and Fermi velocity", "method": {"name": "r²SCAN", "program": "The DFT code and BoltzTraP2 26.3.1", "known_error": "In our tests on 28 metals, its plasma frequencies missed the measured ones by 13% in the median and were mostly too high, most of all in the magnets Fe and FeSn, at 1.7 and 2.6 times the measured."}, "notes": ["BoltzTraP2 interpolated the bands from 4761 irreducible k-points. The sums over the Fermi surface are at 300 K, without spin–orbit coupling. The plasma frequency is Drude's, unscreened. All electrons are taken to have one mean free path λ, which isn't calculated. Correlations that make electrons heavier are left out."], "caution": "The crystal's structure or ground state is in some doubt; see the notes after the results.", "values": {"plasma_frequency_eV": 6.74, "rms_fermi_velocity_1e5_m_per_s": 9.92, "resistivity_times_mean_free_path_1e-16_ohm_m2": 11.8, "lowest_plasma_frequency_eV": 6.47, "highest_plasma_frequency_eV": 7.14, "resistivity_times_mean_free_path_along_best_axis_1e-16_ohm_m2": 10.4, "resistivity_times_mean_free_path_along_worst_axis_1e-16_ohm_m2": 13.4}, "structure": {"cell": {"a": 2.957, "b": 7.977, "c": 11.122}, "sites": [["Ag", "2a", 0, 0, 0], ["Ag", "4e", 0.5, 0.2445, 0.3653], ["Al", "2a", 0, 0, 0.2437], ["Al", "2a", 0, 0, 0.4987], ["Al", "2a", 0, 0, 0.745], ["Al", "4e", 0.5, 0.2502, 0.6173]], "relaxed_in": "r²SCAN", "starting_structure": "a calculated one from the Alexandria database"}, "ground_state": {"method": "r²SCAN", "program": "dft", "energy_above_hull_meV_per_atom": 38, "magnetic_order": "none"}, "notes_on_the_results": {"notes": ["The plasma frequency is 7.14 eV along a, 6.59 along b and 6.47 along c, with a root mean square of 6.74. On their own k-mesh, these sums have 0.29 states per eV and atom at the Fermi level.", "The resistivity times λ is 10.4 × 10⁻¹⁶ Ω m² along a, 11.8 along b and 13.4 along c, with a harmonic mean of 11.8.", "The remaining notes are on the crystal's structure and ground state.", "Another structure of this formula, one from Alexandria in space group Cm, lies 27 meV per atom below the crystal."]}, "run_times": {"this_property": ["r²SCAN single point with band energies (8 atoms, 336 k-points, bands at 96 k-points): 30 s on 4 vCPUs (Intel Xeon).", "r²SCAN single point with band energies, 12 runs (8 atoms, 336 k-points): from 11 s (bands at 1,190 k-points) to 45 s (bands at 886 k-points) on 16 vCPUs, summing to 4.7 min.", "BoltzTraP2, band interpolation and Boltzmann transport, 4 runs (8 atoms): from 8 s (5 bands, 96 irreducible k-points) to 28 s (6 bands, 1,771 irreducible k-points) on 4 vCPUs (AMD EPYC), summing to 55 s.", "BoltzTraP2, band interpolation and Boltzmann transport (8 atoms, 6 bands, 4,761 irreducible k-points): 79 s on 32 vCPUs (AMD EPYC).", "Together these used 2.0 vCPU-hours."]}}